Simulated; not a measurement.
{"formula": "CsBi(CO3)2", "space_group": "C2/c", "property": "spin–orbit splittings at the band edges", "method": {"name": "r²SCAN with spin–orbit coupling", "program": "dft", "known_error": "In our tests on 11 semiconductors with no atom heavier than tellurium, r²SCAN's split-off energies were typically 5% under the measured ones (in Carrier and Wei, arXiv:cond-mat/0403409), while its gaps are usually too narrow, and its spin splittings have had only one test against measurement (Sakano et al., arXiv:1205.3005)."}, "notes": ["The bands, and so the gap, were made self-consistent with spin–orbit coupling, with no atom moved.", "The crystal has an inversion, which with time reversal keeps every level twofold, so no band's spins are split.", "Coordinates of k are in the reciprocal axes of the conventional cell.", "The remaining notes are on the crystal's structure and ground state.", "With spin–orbit coupling a gap in r²SCAN is usually too narrow, so it needn't be nearer the real one than the gap without."], "caution": "The crystal's structure or ground state is in some doubt; see the notes after the results.", "structure": {"cell": {"a": 9.333, "b": 9.734, "c": 7.458, "beta": 111.92}, "sites": [["Cs", "4e", 0, 0.1055, 0.25], ["Bi", "4e", 0, 0.5867, 0.25], ["C", "8f", 0.2145, 0.3853, 0.2504], ["O", "8f", 0.0749, 0.394, 0.1125], ["O", "8f", 0.1918, 0.207, 0.7447], ["O", "8f", 0.2425, 0.4808, 0.3805]], "relaxed_in": "r²SCAN", "starting_structure": "a calculated one from the Alexandria database"}, "values": {"r²SCAN_gap_without_the_coupling_eV": 4.73, "r²SCAN_gap_with_the_coupling_eV": 3.86, "valence_top_at": "near k = (0.83, 0, −0.17)", "conduction_bottom_at": "zone-boundary point k = (0, 1, 0)", "valence_spin_splitting_meV": 0, "valence_spin_splitting_coefficient_α_eV_Å": 0, "conduction_spin_splitting_meV": 0, "conduction_spin_splitting_coefficient_α_eV_Å": 0}, "ground_state": {"method": "r²SCAN", "program": "dft", "energy_above_hull_meV_per_atom": 12, "magnetic_order": "none"}, "notes_on_the_results": {"notes": ["Without the coupling, neither edge is a threefold level that lies clear of the other bands, so no split-off energy is given.", "The remaining notes are on the crystal's structure and ground state.", "The crystal lies 12 meV per atom above another structure of this formula, one built by analogy with a form of CsGdC₂O₆, in space group P-1.", "Without spin–orbit coupling, a wide gap in r²SCAN of an oxide of Bi is typically within about 10% of the measured edge of absorption."]}, "run_times": {"this_property": ["r²SCAN+SOC single point with band energies (20 atoms, 36 k-points, with a search for the band edges over many further k-points): 14 s on 16 vCPUs (Intel Xeon)."]}}